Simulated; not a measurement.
{"formula": "GaP", "crystal": "GaP", "space_group": "F-43m", "property": "how much a point defect lowers the lattice thermal conductivity", "of": {"defect": "B between the atoms", "charge": 1, "unpaired_electrons": 0, "masses_amu": {"B": 10.8}, "1e20_per_cm3_as_percent_of_the_atoms": 0.2}, "series": ["Defects between the atoms in GaP, at a charge of +1, as scatterers of heat", "B between the atoms in GaP, at each charge, as a scatterer of heat", "B between the atoms in different crystals, at a charge of +1, as a scatterer of heat"], "method": {"programs": "VASP 6.6.1 for the forces, phono3py 4.13 for three-phonon scattering and the Boltzmann equation, FourPhonon 1.3 for four-phonon scattering, and our own scripts for the sum over the three lowest branches, isotope scattering (by Tamura's formula), relaxations, force constants and T-matrix", "steps": ["The defect's spin and starting structure were taken from a separate search of ours in VASP, among several structures. By that search's energies in r²SCAN, set against HSE06's band edges, this is its stable charge for Fermi levels from 0.01 to 1.47 eV above the valence-band top, in a gap of 2.26 eV.", "It was relaxed in r²SCAN in supercells of 64 and 216 sites, and from r²SCAN's structure in HSE06 and in PBEsol in 64, each at that method's own lattice constants, in a uniform background charge. Since one k-point can distort a defect in the small supercell, r²SCAN relaxed it there with 4 symmetric ones, and the force that one alone then leaves was taken out of the other two methods' relaxations. Its distances and stretching constants are given for the large supercell in r²SCAN, and for the small one in the other two.", "In each of those, force constants were calculated for the guest and its first neighbours, and for any far-moved or spin-bearing atoms and their neighbours, by moves of ±0.02 Å, with symmetry used for equivalent atoms. In r²SCAN's small supercell that was done for the nearest 16 atoms, out to about the second neighbours, and every method takes the outer ones' part from there. HSE06 and PBEsol take the change from the small supercell to the large one from r²SCAN. Further out, to about 11 Å, the change in the force constants comes from the defect's strain and the pure crystal's third-order constants.", "Each phonon's rate of scattering is the T-matrix's, which holds to all orders for one defect in an endless crystal (after Mingo and others, 2010). It's averaged over the defect's orientations, multiplied by the concentration, and added to the phonon's other rates. A rate that is given for a frequency is a weighted mean over the phonons within about 12% of it, each scaled to it as the fourth power (or within about 20% and as the square, for the pure crystal's). So near a sharp resonance it can be far from the rate at that very frequency. Mass and bonds interfere, so their separate parts don't add up to the whole. A resonance here is a frequency at which one scattering channel's phase shift rises through an odd multiple of π/2, where that channel scatters as strongly as it can. It may be sharp or very broad, and is counted only if the shift goes on by at least 0.1π before it falls back. The shifts are found with the crystal's spectrum smoothed over about 0.2% of its highest frequency, so a resonance that needs a sharper feature of that spectrum, such as a flat band's edge, isn't counted. In 200 tests on coarser grids of frequencies and wavevectors, 96% gave the same result within 3%. In the others the lowest resonance moved by up to 60%, or was found on only one grid.", "The pure crystal was relaxed in each method, at 0 K and with no thermal expansion. HSE06's was relaxed in r²SCAN with the hybrid's change in the forces and stress added, as found in a supercell of 64 atoms.", "Its harmonic force constants come from moving each atom by ±0.02 Å, in r²SCAN in a supercell of 216 atoms. HSE06's and PBEsol's are those, plus the method's own difference from r²SCAN in 64 atoms. Each supercell has one k-point, away from Γ, and a cutoff of 420 eV. The host's Ga has its d shell in the PAW core. The dipoles' long-range part has VASP's Born charges in PBEsol, and the electronic permittivity in r²SCAN from our DFT code. It's multiplied by 1.02 in HSE06 and 0.89 in PBEsol, as fitted to their distant force constants.", "Its third- and fourth-order constants were fitted to the forces in small, randomly shaken supercells, in r²SCAN and in PBEsol. HSE06 has no fit of its own. It takes r²SCAN's, with the third order multiplied by 1.01, the ratio of the two methods' cubic forces in one shaken supercell.", "The conductivity is the lattice's alone, with three-phonon, four-phonon and natural isotope scattering, and is a mean over directions unless one is named. Relaxation times were summed over a mesh of 29,791 wavevectors, except in the three lowest branches, which our own script summed over 6,000 distinct ones that crowd towards Γ. There the three- and four-phonon rates are interpolated, with the three-phonon ones near Γ calculated on meshes two and four times as fine. For longer waves than were calculated, both are taken to fall as the square of the frequency. What the full solution of the Boltzmann equation adds to the relaxation times' result was taken from a mesh of 9,261 wavevectors, and the tunnelling between branches was added."], "known_error": "This method missed our pass mark against measurements at 300 K. For 11 impurities that give few free carriers, r²SCAN's added thermal resistivity is typically off by a factor of 1.6, either way, where the mark was 1.5. The worst three are off by 2.5 to 3, and the conductivity itself typically by 22%. Of 21 pairs of their samples that differ clearly, 15 are in the right order. A twelfth impurity gave no result. No interstitial is in that check. It's much worse for dopants that give free carriers. For five in Si, 3C-SiC and GaN, the measured added resistivity is typically four times r²SCAN's, and can be far more, probably because the carriers' own scattering is left out. So these values aren't those of a crystal with that many free carriers. The change in the force constants is cut off beyond the nearest atoms, in every method alike. Against r²SCAN's own forces for a frozen sound wave, on ten dopants, that put the bonds' part of the scattering off by about 10% in the middle of the acoustic band, and by a typical factor of 1.5 (2.7 at worst) at the lowest frequencies tested, either way. Against published calculations of 12 defects, r²SCAN's added resistivity is within 40% for nine. For three shallow dopants it's about two to four times smaller than theirs, which we haven't explained."}, "results": {"r²SCAN": {"mean_conductivity_at_300_K_without_free_carriers_W_per_m_K": {"pure": 103, "1e17 per cm³": 101, "1e18 per cm³": 91.4, "1e19 per cm³": 60.4, "1e20 per cm³": 28.8, "1e21 per cm³": 11.2}, "defects_per_cm3_that_lower_it_by": {"a tenth": 8.9e+17, "half": 1.8e+19}, "with_1e20_defects_per_cm3": {"fall_at_300_K_percent": 72, "added_thermal_resistivity_at_300_K_m_K_per_kW": 25, "conductivity_at_300_K_with_part_of_the_scattering_W_per_m_K": {"the change of the bonds alone, as if the guest had no mass": 28.8}, "other_conductivities_W_per_m_K": {"at 200 K": {"pure": 173, "with_defects": 40.1}, "at 400 K": {"pure": 71.1, "with_defects": 23.0}, "at 600 K": {"pure": 42.1, "with_defects": 16.8}, "with boundaries that limit free paths to 20 nm, at 300 K": {"pure": 8.03, "with_defects": 5.88}, "with boundaries that limit free paths to 100 nm, at 300 K": {"pure": 22.3, "with_defects": 11.1}, "with boundaries that limit free paths to 1000 nm, at 300 K": {"pure": 58.9, "with_defects": 16.9}}, "below_which_half_of_the_heat_is_carried_by_relaxation_times_at_300_K": {"frequency_THz": {"pure": 2.1}, "free_path_nm": {"pure": 770}}, "mean_scattering_rates_of_phonons_at_300_K_per_ns": {"0.5 THz": {"by_the_defects": 0.097, "by_their_bonds_alone": 0.097, "in_the_pure_crystal": 0.77}, "1 THz": {"by_the_defects": 2.6, "by_their_bonds_alone": 2.6, "in_the_pure_crystal": 5.0}, "1.5 THz": {"by_the_defects": 90, "by_their_bonds_alone": 89, "in_the_pure_crystal": 3.6}, "2 THz": {"by_the_defects": 80, "by_their_bonds_alone": 77, "in_the_pure_crystal": 3.9}, "3 THz": {"by_the_defects": 68, "by_their_bonds_alone": 67, "in_the_pure_crystal": 28}, "4 THz": {"by_the_defects": 51, "by_their_bonds_alone": 51, "in_the_pure_crystal": 160}}}, "lowest_resonance": {"frequency_THz": 1.7}, "the_guest's_neighbours": [{"to": "2 P", "distance_Å": 1.87, "stretching_constant_eV_per_Å2": 13.2}, {"to": "1 Ga", "distance_Å": 1.97, "stretching_constant_eV_per_Å2": 14.1}], "principal_stiffnesses_against_moving_that_atom_alone_eV_per_Å2": {"B": [5.5, 18.7, 25.4]}}, "HSE06": {"mean_conductivity_at_300_K_without_free_carriers_W_per_m_K": {"pure": 113, "1e17 per cm³": 111, "1e18 per cm³": 100, "1e19 per cm³": 64.9, "1e20 per cm³": 30.3, "1e21 per cm³": 11.7}, "defects_per_cm3_that_lower_it_by": {"a tenth": 8.4e+17, "half": 1.6e+19}, "with_1e20_defects_per_cm3": {"fall_at_300_K_percent": 73, "added_thermal_resistivity_at_300_K_m_K_per_kW": 24, "conductivity_at_300_K_with_part_of_the_scattering_W_per_m_K": {"the change of the bonds alone, as if the guest had no mass": 30.2}, "other_conductivities_W_per_m_K": {"at 200 K": {"pure": 189, "with_defects": 42.1}, "at 400 K": {"pure": 78.3, "with_defects": 24.4}, "at 600 K": {"pure": 46.7, "with_defects": 17.9}, "with boundaries that limit free paths to 20 nm, at 300 K": {"pure": 8.41, "with_defects": 6.12}, "with boundaries that limit free paths to 100 nm, at 300 K": {"pure": 23.6, "with_defects": 11.6}, "with boundaries that limit free paths to 1000 nm, at 300 K": {"pure": 63.2, "with_defects": 17.6}}, "below_which_half_of_the_heat_is_carried_by_relaxation_times_at_300_K": {"frequency_THz": {"pure": 2.1}, "free_path_nm": {"pure": 840}}, "mean_scattering_rates_of_phonons_at_300_K_per_ns": {"0.5 THz": {"by_the_defects": 0.099, "by_their_bonds_alone": 0.099, "in_the_pure_crystal": 0.75}, "1 THz": {"by_the_defects": 2.8, "by_their_bonds_alone": 2.8, "in_the_pure_crystal": 4.4}, "1.5 THz": {"by_the_defects": 110, "by_their_bonds_alone": 110, "in_the_pure_crystal": 3.4}, "2 THz": {"by_the_defects": 74, "by_their_bonds_alone": 71, "in_the_pure_crystal": 3.5}, "3 THz": {"by_the_defects": 68, "by_their_bonds_alone": 67, "in_the_pure_crystal": 24}, "4 THz": {"by_the_defects": 51, "by_their_bonds_alone": 51, "in_the_pure_crystal": 120}}}, "lowest_resonance": {"frequency_THz": 1.6}, "the_guest's_neighbours": [{"to": "2 P", "distance_Å": 1.88, "stretching_constant_eV_per_Å2": 13.6}, {"to": "1 Ga", "distance_Å": 1.96, "stretching_constant_eV_per_Å2": 14.5}], "principal_stiffnesses_against_moving_that_atom_alone_eV_per_Å2": {"B": [5.6, 19.2, 25.2]}}, "PBEsol": {"mean_conductivity_at_300_K_without_free_carriers_W_per_m_K": {"pure": 98.3, "1e17 per cm³": 97.1, "1e18 per cm³": 88.4, "1e19 per cm³": 58.1, "1e20 per cm³": 27.2, "1e21 per cm³": 10.7}, "defects_per_cm3_that_lower_it_by": {"a tenth": 9.9e+17, "half": 1.8e+19}, "with_1e20_defects_per_cm3": {"fall_at_300_K_percent": 72, "added_thermal_resistivity_at_300_K_m_K_per_kW": 27, "conductivity_at_300_K_with_part_of_the_scattering_W_per_m_K": {"the change of the bonds alone, as if the guest had no mass": 27.1}, "other_conductivities_W_per_m_K": {"at 200 K": {"pure": 168, "with_defects": 37.7}, "at 400 K": {"pure": 66.4, "with_defects": 21.8}, "at 600 K": {"pure": 38.3, "with_defects": 15.9}, "with boundaries that limit free paths to 20 nm, at 300 K": {"pure": 8.13, "with_defects": 5.86}, "with boundaries that limit free paths to 100 nm, at 300 K": {"pure": 22.0, "with_defects": 10.8}, "with boundaries that limit free paths to 1000 nm, at 300 K": {"pure": 56.3, "with_defects": 15.9}}, "below_which_half_of_the_heat_is_carried_by_relaxation_times_at_300_K": {"frequency_THz": {"pure": 2.0}, "free_path_nm": {"pure": 760}}, "mean_scattering_rates_of_phonons_at_300_K_per_ns": {"0.5 THz": {"by_the_defects": 0.15, "by_their_bonds_alone": 0.15, "in_the_pure_crystal": 0.88}, "1 THz": {"by_the_defects": 5.8, "by_their_bonds_alone": 5.8, "in_the_pure_crystal": 3.4}, "1.5 THz": {"by_the_defects": 130, "by_their_bonds_alone": 130, "in_the_pure_crystal": 3.5}, "2 THz": {"by_the_defects": 78, "by_their_bonds_alone": 74, "in_the_pure_crystal": 5.6}, "3 THz": {"by_the_defects": 65, "by_their_bonds_alone": 65, "in_the_pure_crystal": 32}, "4 THz": {"by_the_defects": 52, "by_their_bonds_alone": 51, "in_the_pure_crystal": 110}}}, "lowest_resonance": {"frequency_THz": 1.4}, "the_guest's_neighbours": [{"to": "2 P", "distance_Å": 1.87, "stretching_constant_eV_per_Å2": 13.7}, {"to": "1 Ga", "distance_Å": 1.98, "stretching_constant_eV_per_Å2": 12.9}], "principal_stiffnesses_against_moving_that_atom_alone_eV_per_Å2": {"B": [4.6, 16.8, 25.7]}}}, "agreement": "At 300 K, 1e20 of these defects per cm³ lower the mean conductivity by 72% in r²SCAN, 73% in HSE06 and 72% in PBEsol. So the methods agree closely on the added resistivity, whose largest value is 1.10 times the smallest. The lowest resonance is at 1.7 THz in r²SCAN, 1.6 THz in HSE06 and 1.4 THz in PBEsol.", "structure": {"host": {"cell_in_Å": {"r²SCAN": {"a": 5.467}, "HSE06": {"a": 5.463}, "PBEsol": {"a": 5.474}}, "sites_in_r²SCAN": [["Ga", "4a", 0.0, 0.0, 0.0], ["P", "4c", 0.25, 0.25, 0.25]], "starting_structure": "a measured one from the Crystallography Open Database"}, "the_guest's_place_in_r²SCAN_as_fractions_of_the_cell": [0.202, 0.0, 0.0], "nearby_atoms_in_r²SCAN_in_Å_from_the_guest_with_x_along_a_and_y_in_the_plane_of_a_and_b": [["B", 0.0, 0.0, 0.0], ["P", 0.52, 1.27, 1.27], ["P", 0.52, -1.27, -1.27], ["Ga", -1.97, 0.0, 0.0], ["Ga", 1.78, 2.79, -0.06], ["Ga", 1.78, -0.06, 2.79], ["Ga", 1.78, -2.79, 0.06], ["Ga", 1.78, 0.06, -2.79], ["P", -2.76, -1.5, 1.5], ["P", -2.76, 1.5, -1.5], ["P", 3.11, -1.39, 1.39], ["P", 3.11, 1.39, -1.39], ["Ga", -1.09, -2.62, -2.62], ["Ga", -1.09, 2.62, 2.62], ["Ga", -1.1, 2.72, -2.72], ["Ga", -1.1, -2.72, 2.72]]}, "notes": {"on all the methods": ["These values are for this defect alone, spread at random, with no clusters or precipitates. The higher concentrations may be far more than the crystal can dissolve.", "A charged defect comes with free carriers or with other defects that balance its charge, and their own scattering is left out, as is any heat that carriers conduct. For a shallow dopant, the free carriers can scatter more than the dopant does.", "The charge's pull on the ions is included only within the supercell. In 16 tests in r²SCAN, carrying it on to 11 Å by Coulomb's law typically raised the added resistivity by about 10% (from −4 to +21%), so it's probably a little low here, unless other charges screen that pull. The rates at the lowest frequencies typically rose by half, and at most nearly threefold, while some others fell. In 56 more tests it moved the lowest resonance by over 10% in about a tenth, and at most by a factor of two.", "Spin–orbit coupling is left out.", "In r²SCAN, the added resistivity at 1e20 per cm³ changes by 0.19% without the finest mesh of wavevectors, by relaxation times, and by 1.9% if the second neighbours' own force constants come from the strain alone.", "In the small supercell, one k-point leaves a force of up to 0.12 eV/Å in r²SCAN on the structure that was relaxed with several. So the defect feels its periodic images strongly there, and the other methods' differences from r²SCAN are less sure.", "The pure crystal's own force constants and scattering rates were calculated once beforehand, in 113 core-hours, which the runs below leave out.", "VASP prints its BRMIX warning once in a charged cell's first, rough run, since that starts from neutral atoms' density. That one is harmless."], "on r²SCAN": ["Left free, it lost some of the symmetry of r²SCAN's structure in the small supercell, but gained under 1 meV by that. The single k-point lacks that symmetry too and is the likely cause, so it was relaxed again with the symmetry held, and that is the structure used."], "on PBEsol": ["Left free, it lost some of the symmetry of r²SCAN's structure in the small supercell, but gained under 1 meV by that. The single k-point lacks that symmetry too and is the likely cause, so it was relaxed again with the symmetry held, and that is the structure used."]}, "run_times": ["r²SCAN relaxation in VASP, 3 runs (65 to 217 atoms): 485 to 854 s each on 32 vCPUs (AMD EPYC, Intel Xeon).", "r²SCAN relaxation in VASP (65 atoms): 62 s on 16 vCPUs (Intel Xeon).", "r²SCAN force constants in VASP (65 atoms): 1,786 s on 16 vCPUs (AMD EPYC).", "the change in the force constants, and the supercell's stability, 4 runs: 1 to 2 s each on 4 vCPUs (AMD EPYC, Intel Xeon).", "r²SCAN force constants in VASP, 4 runs (217 atoms): 1,235 to 2,035 s each on 32 vCPUs (AMD EPYC, Intel Xeon).", "the T-matrix, and the Boltzmann equation in phono3py, 3 runs: 270 to 422 s each on 16 vCPUs (AMD EPYC, Intel Xeon).", "the scattering's phase shifts, for any resonances, 3 runs: 80 to 89 s each on 16 vCPUs (AMD EPYC, Intel Xeon).", "HSE06 relaxation in VASP (65 atoms): 385 s on 16 vCPUs (AMD EPYC).", "HSE06 force constants in VASP (65 atoms): 3,621 s on 16 vCPUs (AMD EPYC).", "PBEsol relaxation in VASP, 2 runs (65 atoms): 57 to 67 s each on 16 vCPUs (AMD EPYC, Intel Xeon).", "PBEsol force constants in VASP (65 atoms): 353 s on 16 vCPUs (AMD EPYC)."]}